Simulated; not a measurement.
{"material": "amorphous Ga₀.₉B₀.₁O₁.₅ on 4H-SiC", "family": "amorphous insulators on GaN and silicon carbide", "design": {"channel": "4H-SiC", "host": "Ga", "guest": "B", "share": 0.1, "nitrogen": 0}, "what": "one periodic stack of amorphous Ga₀.₉B₀.₁O₁.₅ and 4H-SiC(0001), with two interfaces", "formula": "Ga43B5C120H24O84Si120", "method": "Quenched from the melt with the learned potential PET-MAD, and partly relaxed in r²SCAN with the channel's inner planes held. The barriers use this stack's line-up, HSE06 edges for the channel, and dielectric-dependent PBE0 edges for the vibrating glass. The channel is two mirrored halves, whose backs are capped with hydrogen and face each other across a gap.", "check_against_measurements": {"summary": "Barriers for holes were compared with 18 photoemission values from three groups, mostly of simple oxides on GaN. A change of insulator within one group's values was 0.63 eV off, against 1.03 eV for predicting no change, but among the metal oxides alone it was hardly better than predicting no change. Barriers for electrons failed the same check (1.6 eV off, no better than no change), and oxynitrides, the interface's own dipole and the other properties are unchecked.", "properties": {"barrier for holes": {"bar": "missed, with an error in a change of 0.63 eV, where 0.5 was allowed and predicting no change gives 1.03", "least_change_taken_as_resolved": "0.65 eV"}}, "failed": {"barrier for electrons": "an error in a change of 1.63 eV, against a bar of 0.50 and 1.60 for predicting no change"}}, "known_limit": "Against 12 measured cases on GaN and SiC, ten of this method's conduction edges were within about 0.8 eV, as often high as low. MgO's was about 3 eV too low, and that of an oxide of Al and Ti 1.5 eV too high. So a change in the barrier for electrons between insulators was no better than predicting none.", "caveats": ["By our own rule, a cell is partly crystallised if its cations' strongest Bragg peak is over half a perfect crystal's. Glassy ones have 0.15 to 0.4 of it, and some lie between.", "The hybrid's gaps of these glasses can miss those of real films by about 2 eV either way. Silica's is 9.9 eV against a measured 8.9 (Afanas'ev and Stesmans, 2000), and MgO's barriers on GaN are 2.3 eV for holes and 0.1 for electrons, against a measured 1.2 and 2.8 (Supardan and colleagues, 2019)."], "quench_ps": 14.1, "partly_crystallised": false, "strongest_bragg_peak_of_the_cations": 0.252, "barriers_ev": {"electrons": -0.366, "holes": 2.356}, "r2scan_gap_at_one_k_point_ev": 2.217, "largest_force_left_ev_angstrom": 0.105, "structure_from_learned_potential": {"lattice_angstrom": [[9.228, 5.328, 0.0], [-9.228, 5.328, 0.0], [0.0, 0.0, 45.811]], "sites_fractional": [["Si", 0.9971, 0.5028, 0.5986], ["Si", 0.1661, 0.8359, 0.5976], ["Si", 0.9961, 0.0032, 0.5983], ["Si", 0.1702, 0.3399, 0.5996], ["Si", 0.3282, 0.6684, 0.5978], ["Si", 0.3336, 0.1717, 0.599], ["Si", 0.5029, 0.5046, 0.598], ["Si", 0.6614, 0.837, 0.5979], ["Si", 0.4993, 0.0071, 0.5975], ["Si", 0.6668, 0.336, 0.597], ["Si", 0.8338, 0.6702, 0.5974], ["Si", 0.8334, 0.17, 0.5989], ["C", 0.1625, 0.6673, 0.5839], ["C", 0.3314, 0.004, 0.5844], ["C", 0.1661, 0.171, 0.5855], ["C", 0.3356, 0.5046, 0.5848], ["C", 0.4951, 0.8364, 0.5846], ["C", 0.5005, 0.3367, 0.5841], ["C", 0.6674, 0.6716, 0.5847], ["C", 0.8296, 0.0024, 0.5845], ["C", 0.6675, 0.1703, 0.5842], ["C", 0.8327, 0.5026, 0.5841], ["C", 0.9997, 0.8368, 0.5846], ["C", 0.0017, 0.3376, 0.5856], ["Si", 0.1656, 0.6663, 0.5431], ["Si", 0.3328, 0.0008, 0.5433], ["Si", 0.1667, 0.1677, 0.5439], ["Si", 0.3336, 0.5006, 0.5435], ["Si", 0.499, 0.8338, 0.5433], ["Si", 0.4999, 0.3337, 0.5432], ["Si", 0.6667, 0.6675, 0.5433], ["Si", 0.8326, 0.0005, 0.5434], ["Si", 0.6668, 0.1671, 0.5431], ["Si", 0.8334, 0.5003, 0.543], ["Si", 0.0, 0.834, 0.5433], ["Si", 0.0006, 0.3341, 0.5438], ["C", 0.1667, 0.5, 0.5296], ["C", 0.3333, 0.8333, 0.5296], ["C", 0.1667, 1.0, 0.5296], ["C", 0.3333, 0.3333, 0.5296], ["C", 0.5, 0.6667, 0.5296], ["C", 0.5, 0.1667, 0.5296], ["C", 0.6667, 0.5, 0.5296], ["C", 0.8333, 0.8333, 0.5296], ["C", 0.6667, 1.0, 0.5296], ["C", 0.8333, 0.3333, 0.5296], ["C", 0.0, 0.6667, 0.5296], ["C", 0.0, 0.1667, 0.5296], ["Si", 0.1667, 0.5, 0.4883], ["Si", 0.3333, 0.8333, 0.4883], ["Si", 0.1667, 1.0, 0.4883], ["Si", 0.3333, 0.3333, 0.4883], ["Si", 0.5, 0.6667, 0.4883], ["Si", 0.5, 0.1667, 0.4883], ["Si", 0.6667, 0.5, 0.4883], ["Si", 0.8333, 0.8333, 0.4883], ["Si", 0.6667, 1.0, 0.4883], ["Si", 0.8333, 0.3333, 0.4883], ["Si", 0.0, 0.6667, 0.4883], ["Si", 0.0, 0.1667, 0.4883], ["C", 0.1667, 0.6667, 0.4745], ["C", 0.3333, 0.0, 0.4745], ["C", 0.1667, 0.1667, 0.4745], ["C", 0.3333, 0.5, 0.4745], ["C", 0.5, 0.8333, 0.4745], ["C", 0.5, 0.3333, 0.4745], ["C", 0.6667, 0.6667, 0.4745], ["C", 0.8333, 0.0, 0.4745], ["C", 0.6667, 0.1667, 0.4745], ["C", 0.8333, 0.5, 0.4745], ["C", 0.0, 0.8333, 0.4745], ["C", 0.0, 0.3333, 0.4745], ["Si", 0.1667, 0.6667, 0.4333], ["Si", 0.3333, 0.0, 0.4333], ["Si", 0.1667, 0.1667, 0.4333], ["Si", 0.3333, 0.5, 0.4333], ["Si", 0.5, 0.8333, 0.4333], ["Si", 0.5, 0.3333, 0.4333], ["Si", 0.6667, 0.6667, 0.4333], ["Si", 0.8333, 0.0, 0.4333], ["Si", 0.6667, 0.1667, 0.4333], ["Si", 0.8333, 0.5, 0.4333], ["Si", 0.0, 0.8333, 0.4333], ["Si", 0.0, 0.3333, 0.4333], ["C", 1.0, 0.5, 0.4197], ["C", 0.1667, 0.8333, 0.4197], ["C", 0.0, 0.0, 0.4197], ["C", 0.1667, 0.3333, 0.4197], ["C", 0.3333, 0.6667, 0.4197], ["C", 0.3333, 0.1667, 0.4197], ["C", 0.5, 0.5, 0.4197], ["C", 0.6667, 0.8333, 0.4197], ["C", 0.5, 1.0, 0.4197], ["C", 0.6667, 0.3333, 0.4197], ["C", 0.8333, 0.6667, 0.4197], ["C", 0.8333, 0.1667, 0.4197], ["Si", 1.0, 0.5, 0.3784], ["Si", 0.1667, 0.8333, 0.3784], ["Si", 0.0, 0.0, 0.3784], ["Si", 0.1667, 0.3333, 0.3784], ["Si", 0.3333, 0.6667, 0.3784], ["Si", 0.3333, 0.1667, 0.3784], ["Si", 0.5, 0.5, 0.3784], ["Si", 0.6667, 0.8333, 0.3784], ["Si", 0.5, 1.0, 0.3784], ["Si", 0.6667, 0.3333, 0.3784], ["Si", 0.8333, 0.6667, 0.3784], ["Si", 0.8333, 0.1667, 0.3784], ["C", 0.1667, 0.6667, 0.3646], ["C", 0.3333, 0.0, 0.3646], ["C", 0.1667, 0.1667, 0.3646], ["C", 0.3333, 0.5, 0.3646], ["C", 0.5, 0.8333, 0.3646], ["C", 0.5, 0.3333, 0.3646], ["C", 0.6667, 0.6667, 0.3646], ["C", 0.8333, 0.0, 0.3646], ["C", 0.6667, 0.1667, 0.3646], ["C", 0.8333, 0.5, 0.3646], ["C", 0.0, 0.8333, 0.3646], ["C", 0.0, 0.3333, 0.3646], ["H", 0.1667, 0.6667, 0.3412], ["H", 0.3333, 0.0, 0.3412], ["H", 0.1667, 0.1667, 0.3412], ["H", 0.3333, 0.5, 0.3412], ["H", 0.5, 0.8333, 0.3412], ["H", 0.5, 0.3333, 0.3412], ["H", 0.6667, 0.6667, 0.3412], ["H", 0.8333, 0.0, 0.3412], ["H", 0.6667, 0.1667, 0.3412], ["H", 0.8333, 0.5, 0.3412], ["H", 0.0, 0.8333, 0.3412], ["H", 0.0, 0.3333, 0.3412], ["Si", 0.0006, 0.4969, 0.9998], ["Si", 0.1673, 0.8299, 0.9996], ["Si", 0.0008, 0.9966, 0.9997], ["Si", 0.1669, 0.3334, 0.0012], ["Si", 0.3356, 0.6671, 0.0025], ["Si", 0.3353, 0.169, 0.9977], ["Si", 0.4981, 0.4979, 0.0005], ["Si", 0.6647, 0.8307, 0.0008], ["Si", 0.5006, 0.9984, 0.9996], ["Si", 0.6652, 0.3323, 0.998], ["Si", 0.834, 0.6657, 0.9999], ["Si", 0.8339, 0.1667, 0.9995], ["C", 0.1671, 0.6652, 0.0142], ["C", 0.3335, 0.0007, 0.0122], ["C", 0.1682, 0.1658, 0.0129], ["C", 0.3334, 0.499, 0.0147], ["C", 0.5013, 0.8341, 0.0146], ["C", 0.4995, 0.3322, 0.0133], ["C", 0.6661, 0.6652, 0.014], ["C", 0.8332, 0.9983, 0.0131], ["C", 0.6668, 0.1663, 0.0128], ["C", 0.8332, 0.4979, 0.0127], ["C", 0.0018, 0.8317, 0.0135], ["C", 0.9997, 0.3311, 0.0143], ["Si", 0.1663, 0.6665, 0.0552], ["Si", 0.3334, 0.0006, 0.0542], ["Si", 0.1673, 0.1665, 0.0546], ["Si", 0.3333, 0.4996, 0.0555], ["Si", 0.5005, 0.8339, 0.0555], ["Si", 0.4999, 0.3328, 0.0545], ["Si", 0.6666, 0.6663, 0.0551], ["Si", 0.8333, 0.9998, 0.0547], ["Si", 0.6667, 0.1669, 0.0544], ["Si", 0.833, 0.4992, 0.0543], ["Si", 0.0004, 0.8331, 0.0548], ["Si", 0.9997, 0.3328, 0.0551], ["C", 0.1667, 0.5, 0.0686], ["C", 0.3333, 0.8333, 0.0686], ["C", 0.1667, 1.0, 0.0686], ["C", 0.3333, 0.3333, 0.0686], ["C", 0.5, 0.6667, 0.0686], ["C", 0.5, 0.1667, 0.0686], ["C", 0.6667, 0.5, 0.0686], ["C", 0.8333, 0.8333, 0.0686], ["C", 0.6667, 1.0, 0.0686], ["C", 0.8333, 0.3333, 0.0686], ["C", 0.0, 0.6667, 0.0686], ["C", 0.0, 0.1667, 0.0686], ["Si", 0.1667, 0.5, 0.1099], ["Si", 0.3333, 0.8333, 0.1099], ["Si", 0.1667, 1.0, 0.1099], ["Si", 0.3333, 0.3333, 0.1099], ["Si", 0.5, 0.6667, 0.1099], ["Si", 0.5, 0.1667, 0.1099], ["Si", 0.6667, 0.5, 0.1099], ["Si", 0.8333, 0.8333, 0.1099], ["Si", 0.6667, 1.0, 0.1099], ["Si", 0.8333, 0.3333, 0.1099], ["Si", 0.0, 0.6667, 0.1099], ["Si", 0.0, 0.1667, 0.1099], ["C", 0.1667, 0.6667, 0.1237], ["C", 0.3333, 0.0, 0.1237], ["C", 0.1667, 0.1667, 0.1237], ["C", 0.3333, 0.5, 0.1237], ["C", 0.5, 0.8333, 0.1237], ["C", 0.5, 0.3333, 0.1237], ["C", 0.6667, 0.6667, 0.1237], ["C", 0.8333, 0.0, 0.1237], ["C", 0.6667, 0.1667, 0.1237], ["C", 0.8333, 0.5, 0.1237], ["C", 0.0, 0.8333, 0.1237], ["C", 0.0, 0.3333, 0.1237], ["Si", 0.1667, 0.6667, 0.1649], ["Si", 0.3333, 0.0, 0.1649], ["Si", 0.1667, 0.1667, 0.1649], ["Si", 0.3333, 0.5, 0.1649], ["Si", 0.5, 0.8333, 0.1649], ["Si", 0.5, 0.3333, 0.1649], ["Si", 0.6667, 0.6667, 0.1649], ["Si", 0.8333, 0.0, 0.1649], ["Si", 0.6667, 0.1667, 0.1649], ["Si", 0.8333, 0.5, 0.1649], ["Si", 0.0, 0.8333, 0.1649], ["Si", 0.0, 0.3333, 0.1649], ["C", 1.0, 0.5, 0.1785], ["C", 0.1667, 0.8333, 0.1785], ["C", 0.0, 0.0, 0.1785], ["C", 0.1667, 0.3333, 0.1785], ["C", 0.3333, 0.6667, 0.1785], ["C", 0.3333, 0.1667, 0.1785], ["C", 0.5, 0.5, 0.1785], ["C", 0.6667, 0.8333, 0.1785], ["C", 0.5, 1.0, 0.1785], ["C", 0.6667, 0.3333, 0.1785], ["C", 0.8333, 0.6667, 0.1785], ["C", 0.8333, 0.1667, 0.1785], ["Si", 1.0, 0.5, 0.2198], ["Si", 0.1667, 0.8333, 0.2198], ["Si", 0.0, 0.0, 0.2198], ["Si", 0.1667, 0.3333, 0.2198], ["Si", 0.3333, 0.6667, 0.2198], ["Si", 0.3333, 0.1667, 0.2198], ["Si", 0.5, 0.5, 0.2198], ["Si", 0.6667, 0.8333, 0.2198], ["Si", 0.5, 1.0, 0.2198], ["Si", 0.6667, 0.3333, 0.2198], ["Si", 0.8333, 0.6667, 0.2198], ["Si", 0.8333, 0.1667, 0.2198], ["C", 0.1667, 0.6667, 0.2336], ["C", 0.3333, 0.0, 0.2336], ["C", 0.1667, 0.1667, 0.2336], ["C", 0.3333, 0.5, 0.2336], ["C", 0.5, 0.8333, 0.2336], ["C", 0.5, 0.3333, 0.2336], ["C", 0.6667, 0.6667, 0.2336], ["C", 0.8333, 0.0, 0.2336], ["C", 0.6667, 0.1667, 0.2336], ["C", 0.8333, 0.5, 0.2336], ["C", 0.0, 0.8333, 0.2336], ["C", 0.0, 0.3333, 0.2336], ["H", 0.1667, 0.6667, 0.257], ["H", 0.3333, 0.0, 0.257], ["H", 0.1667, 0.1667, 0.257], ["H", 0.3333, 0.5, 0.257], ["H", 0.5, 0.8333, 0.257], ["H", 0.5, 0.3333, 0.257], ["H", 0.6667, 0.6667, 0.257], ["H", 0.8333, 0.0, 0.257], ["H", 0.6667, 0.1667, 0.257], ["H", 0.8333, 0.5, 0.257], ["H", 0.0, 0.8333, 0.257], ["H", 0.0, 0.3333, 0.257], ["Ga", 0.7039, 0.907, 0.8314], ["Ga", 0.7125, 0.2304, 0.7251], ["B", 0.1385, 0.7663, 0.9365], ["O", 0.7281, 0.7616, 0.8531], ["O", 0.5071, 0.3439, 0.6771], ["O", 0.5142, 0.5052, 0.634], ["O", 0.023, 0.8579, 0.6782], ["O", 0.0288, 0.9394, 0.877], ["O", 0.8997, 0.7827, 0.7995], ["O", 0.497, 0.985, 0.9639], ["O", 0.8384, 0.1688, 0.9637], ["O", 0.8332, 0.6598, 0.6335], ["O", 0.834, 0.4984, 0.8089], ["Ga", 0.1758, 0.5283, 0.9456], ["Ga", 0.1906, 0.5177, 0.6613], ["B", 0.3267, 0.8884, 0.8492], ["Ga", 0.3389, 0.6234, 0.8889], ["O", 0.9664, 0.6588, 0.852], ["O", 0.165, 0.6897, 0.6796], ["O", 0.3044, 0.8526, 0.739], ["Ga", 0.0696, 0.6002, 0.8273], ["O", 0.7301, 0.4829, 0.751], ["Ga", 0.2543, 0.83, 0.7838], ["O", 0.7101, 0.9899, 0.8693], ["Ga", 0.9462, 0.1181, 0.943], ["O", 0.4954, 0.5022, 0.9644], ["O", 0.8098, 0.5697, 0.6843], ["O", 0.5333, 0.2337, 0.8118], ["Ga", 0.6087, 0.087, 0.8776], ["O", 0.5436, 0.1158, 0.9106], ["O", 0.0586, 0.8081, 0.9188], ["O", 0.3393, 0.5061, 0.6819], ["O", 0.9666, 0.9937, 0.7712], ["O", 0.6735, 0.3393, 0.6336], ["Ga", 0.4112, 0.5967, 0.718], ["Ga", 0.6907, 0.3638, 0.8334], ["Ga", 0.7589, 0.6125, 0.7205], ["O", 0.1926, 0.3642, 0.6354], ["O", 0.9108, 0.9926, 0.8213], ["O", 0.6701, 0.6545, 0.9092], ["O", 0.7352, 0.0895, 0.8125], ["Ga", 0.5594, 0.4658, 0.7664], ["O", 0.0126, 0.4945, 0.9647], ["O", 0.0011, 0.9987, 0.9642], ["O", 0.544, 0.539, 0.7301], ["O", 0.6476, 0.8357, 0.6331], ["Ga", 0.8791, 0.2273, 0.8367], ["O", 0.8935, 0.3722, 0.742], ["O", 0.4949, 0.8341, 0.6737], ["O", 0.7463, 0.2599, 0.8576], ["O", 0.1677, 0.8221, 0.964], ["Ga", 0.3452, 0.8499, 0.6561], ["Ga", 0.0538, 0.382, 0.7241], ["O", 0.1674, 0.8255, 0.6333], ["O", 0.8433, 0.9509, 0.9183], ["O", 0.5197, 0.1372, 0.7379], ["O", 0.3887, 0.2843, 0.7696], ["O", 0.4526, 0.3388, 0.9134], ["O", 0.5274, 0.7728, 0.8176], ["O", 0.6035, 0.5456, 0.8034], ["O", 0.0193, 0.4019, 0.8205], ["O", 0.2067, 0.9709, 0.777], ["Ga", 0.4905, 0.8325, 0.9451], ["O", 0.3477, 0.1878, 0.6344], ["O", 0.2061, 0.5738, 0.8585], ["O", 0.9882, 0.0061, 0.633], ["O", 0.4399, 0.5474, 0.8674], ["O", 0.6627, 0.4838, 0.8568], ["Ga", 0.2022, 0.0168, 0.6858], ["Ga", 0.176, 0.4048, 0.8407], ["Ga", 0.5152, 0.1809, 0.6609], ["Ga", 0.0646, 0.0715, 0.8484], ["O", 0.1809, 0.029, 0.7252], ["O", 0.1865, 0.6842, 0.9234], ["Ga", 0.9083, 0.9374, 0.6676], ["O", 0.1893, 0.1849, 0.681], ["Ga", 0.0267, 0.9645, 0.9179], ["O", 0.1147, 0.1684, 0.92], ["O", 0.6436, 0.8125, 0.9642], ["O", 0.2191, 0.561, 0.7302], ["O", 0.8354, 0.8053, 0.7295], ["O", 0.3437, 0.1845, 0.9611], ["O", 0.0359, 0.2261, 0.8565], ["O", 0.1723, 0.345, 0.9652], ["O", 0.3101, 0.6695, 0.6336], ["O", 0.2461, 0.8103, 0.8257], ["O", 0.3204, 0.4131, 0.8174], ["Ga", 0.0289, 0.89, 0.7491], ["O", 0.7163, 0.8398, 0.6806], ["Ga", 0.5135, 0.2242, 0.9363], ["Ga", 0.8586, 0.3167, 0.6594], ["O", 0.5346, 0.7841, 0.7314], ["Ga", 0.3445, 0.3488, 0.6605], ["B", 0.9268, 0.922, 0.7966], ["O", 0.9463, 0.0675, 0.6978], ["Ga", 0.9978, 0.6898, 0.6592], ["O", 0.6986, 0.239, 0.6841], ["B", 0.6096, 0.8364, 0.6618], ["Ga", 0.7379, 0.9041, 0.7215], ["Ga", 0.702, 0.8317, 0.8909], ["Ga", 0.5532, 0.0688, 0.81], ["O", 0.2414, 0.1227, 0.8353], ["O", 0.3438, 0.6711, 0.9664], ["O", 0.6557, 0.3279, 0.9628], ["O", 0.2723, 0.8645, 0.8763], ["Ga", 0.6643, 0.4935, 0.6558], ["O", 0.8269, 0.6722, 0.9647], ["O", 0.8338, 0.1753, 0.6342], ["Ga", 0.6647, 0.6534, 0.9486], ["O", 0.9999, 0.693, 0.7376], ["Ga", 0.1643, 0.6986, 0.7208], ["Ga", 0.8007, 0.6554, 0.8303], ["Ga", 0.4916, 0.5945, 0.827], ["B", 0.0881, 0.1735, 0.7027], ["Ga", 0.554, 0.4888, 0.8871], ["O", 0.9881, 0.5033, 0.6356], ["O", 0.4715, 0.9964, 0.8465], ["Ga", 0.3553, 0.2534, 0.8096], ["O", 0.0212, 0.3896, 0.6832], ["O", 0.0991, 0.6367, 0.7862], ["Ga", 0.911, 0.5342, 0.7689], ["O", 0.4593, 0.9377, 0.7823], ["O", 0.7073, 0.0535, 0.7329], ["O", 0.3654, 0.0113, 0.679], ["O", 0.4942, 0.0182, 0.633], ["O", 0.2654, 0.4771, 0.9172], ["Ga", 0.2926, 0.3231, 0.9354], ["Ga", 0.0806, 0.7967, 0.8777], ["Ga", 0.3401, 0.1069, 0.7505], ["O", 0.1287, 0.2654, 0.7254], ["O", 0.5008, 0.7872, 0.9067], ["Ga", 0.505, 0.9393, 0.7426]]}, "structure_after_r2scan": {"lattice_angstrom": [[9.228, 5.328, 0.0], [-9.228, 5.328, 0.0], [0.0, 0.0, 45.811]], "sites_fractional": [["Si", 0.9968, 0.5011, 0.5981], ["Si", 0.1664, 0.8341, 0.5975], ["Si", 0.9964, 0.001, 0.5983], ["Si", 0.1695, 0.3372, 0.5993], ["Si", 0.3284, 0.6662, 0.5975], ["Si", 0.333, 0.1691, 0.5987], ["Si", 0.5025, 0.5023, 0.598], ["Si", 0.6616, 0.8352, 0.5977], ["Si", 0.4994, 0.0048, 0.5974], ["Si", 0.6666, 0.3335, 0.5967], ["Si", 0.8331, 0.6684, 0.5972], ["Si", 0.8334, 0.1679, 0.5987], ["C", 0.1629, 0.6658, 0.5839], ["C", 0.3316, 0.0022, 0.5844], ["C", 0.1656, 0.1688, 0.5854], ["C", 0.3352, 0.5024, 0.5848], ["C", 0.4955, 0.8346, 0.5846], ["C", 0.5002, 0.3347, 0.5842], ["C", 0.6668, 0.6699, 0.5847], ["C", 0.83, 0.0005, 0.5845], ["C", 0.6674, 0.1682, 0.5841], ["C", 0.8321, 0.5009, 0.584], ["C", 0.9997, 0.835, 0.5847], ["C", 0.0013, 0.3359, 0.5855], ["Si", 0.1656, 0.666, 0.543], ["Si", 0.3328, 0.0004, 0.5433], ["Si", 0.1666, 0.1672, 0.5438], ["Si", 0.3337, 0.5003, 0.5434], ["Si", 0.4989, 0.8335, 0.5432], ["Si", 0.4998, 0.3333, 0.5432], ["Si", 0.6667, 0.6672, 0.5433], ["Si", 0.8326, 0.0002, 0.5434], ["Si", 0.6668, 0.1667, 0.5431], ["Si", 0.8333, 0.5, 0.5429], ["Si", 1.0, 0.8336, 0.5433], ["Si", 0.0005, 0.3338, 0.5437], ["C", 0.1667, 0.5, 0.5296], ["C", 0.3333, 0.8333, 0.5296], ["C", 0.1667, 1.0, 0.5296], ["C", 0.3333, 0.3333, 0.5296], ["C", 0.5, 0.6667, 0.5296], ["C", 0.5, 0.1667, 0.5296], ["C", 0.6667, 0.5, 0.5296], ["C", 0.8333, 0.8333, 0.5296], ["C", 0.6667, 1.0, 0.5296], ["C", 0.8333, 0.3333, 0.5296], ["C", 0.0, 0.6667, 0.5296], ["C", 0.0, 0.1667, 0.5296], ["Si", 0.1667, 0.5, 0.4883], ["Si", 0.3333, 0.8333, 0.4883], ["Si", 0.1667, 1.0, 0.4883], ["Si", 0.3333, 0.3333, 0.4883], ["Si", 0.5, 0.6667, 0.4883], ["Si", 0.5, 0.1667, 0.4883], ["Si", 0.6667, 0.5, 0.4883], ["Si", 0.8333, 0.8333, 0.4883], ["Si", 0.6667, 1.0, 0.4883], ["Si", 0.8333, 0.3333, 0.4883], ["Si", 0.0, 0.6667, 0.4883], ["Si", 0.0, 0.1667, 0.4883], ["C", 0.1667, 0.6667, 0.4745], ["C", 0.3333, 0.0, 0.4745], ["C", 0.1667, 0.1667, 0.4745], ["C", 0.3333, 0.5, 0.4745], ["C", 0.5, 0.8333, 0.4745], ["C", 0.5, 0.3333, 0.4745], ["C", 0.6667, 0.6667, 0.4745], ["C", 0.8333, 0.0, 0.4745], ["C", 0.6667, 0.1667, 0.4745], ["C", 0.8333, 0.5, 0.4745], ["C", 0.0, 0.8333, 0.4745], ["C", 0.0, 0.3333, 0.4745], ["Si", 0.1667, 0.6667, 0.4333], ["Si", 0.3333, 0.0, 0.4333], ["Si", 0.1667, 0.1667, 0.4333], ["Si", 0.3333, 0.5, 0.4333], ["Si", 0.5, 0.8333, 0.4333], ["Si", 0.5, 0.3333, 0.4333], ["Si", 0.6667, 0.6667, 0.4333], ["Si", 0.8333, 0.0, 0.4333], ["Si", 0.6667, 0.1667, 0.4333], ["Si", 0.8333, 0.5, 0.4333], ["Si", 0.0, 0.8333, 0.4333], ["Si", 0.0, 0.3333, 0.4333], ["C", 1.0, 0.5, 0.4197], ["C", 0.1667, 0.8333, 0.4197], ["C", 0.0, 0.0, 0.4197], ["C", 0.1667, 0.3333, 0.4197], ["C", 0.3333, 0.6667, 0.4197], ["C", 0.3333, 0.1667, 0.4197], ["C", 0.5, 0.5, 0.4197], ["C", 0.6667, 0.8333, 0.4197], ["C", 0.5, 1.0, 0.4197], ["C", 0.6667, 0.3333, 0.4197], ["C", 0.8333, 0.6667, 0.4197], ["C", 0.8333, 0.1667, 0.4197], ["Si", 1.0, 0.5, 0.3784], ["Si", 0.1667, 0.8333, 0.3784], ["Si", 0.0, 0.0, 0.3784], ["Si", 0.1667, 0.3333, 0.3784], ["Si", 0.3333, 0.6667, 0.3784], ["Si", 0.3333, 0.1667, 0.3784], ["Si", 0.5, 0.5, 0.3784], ["Si", 0.6667, 0.8333, 0.3784], ["Si", 0.5, 1.0, 0.3784], ["Si", 0.6667, 0.3333, 0.3784], ["Si", 0.8333, 0.6667, 0.3784], ["Si", 0.8333, 0.1667, 0.3784], ["C", 0.1667, 0.6667, 0.3646], ["C", 0.3333, 0.0, 0.3646], ["C", 0.1667, 0.1667, 0.3646], ["C", 0.3333, 0.5, 0.3646], ["C", 0.5, 0.8333, 0.3646], ["C", 0.5, 0.3333, 0.3646], ["C", 0.6667, 0.6667, 0.3646], ["C", 0.8333, 0.0, 0.3646], ["C", 0.6667, 0.1667, 0.3646], ["C", 0.8333, 0.5, 0.3646], ["C", 0.0, 0.8333, 0.3646], ["C", 0.0, 0.3333, 0.3646], ["H", 0.1667, 0.6667, 0.3412], ["H", 0.3333, 0.0, 0.3412], ["H", 0.1667, 0.1667, 0.3412], ["H", 0.3333, 0.5, 0.3412], ["H", 0.5, 0.8333, 0.3412], ["H", 0.5, 0.3333, 0.3412], ["H", 0.6667, 0.6667, 0.3412], ["H", 0.8333, 0.0, 0.3412], ["H", 0.6667, 0.1667, 0.3412], ["H", 0.8333, 0.5, 0.3412], ["H", 0.0, 0.8333, 0.3412], ["H", 0.0, 0.3333, 0.3412], ["Si", 0.0011, 0.496, 1.0], ["Si", 0.1672, 0.8293, 0.0002], ["Si", 0.0019, 0.9963, 0.0003], ["Si", 0.1665, 0.3323, 0.0015], ["Si", 0.335, 0.6662, 0.0027], ["Si", 0.336, 0.1683, 0.9982], ["Si", 0.4974, 0.4963, 0.0009], ["Si", 0.6658, 0.8302, 0.0011], ["Si", 0.501, 0.9981, 0.9997], ["Si", 0.6663, 0.3315, 0.9983], ["Si", 0.8347, 0.6645, 0.0002], ["Si", 0.8348, 0.1655, 0.9994], ["C", 0.167, 0.6645, 0.0144], ["C", 0.3339, 0.0, 0.0123], ["C", 0.1691, 0.1656, 0.0132], ["C", 0.3331, 0.4983, 0.0147], ["C", 0.5016, 0.8334, 0.0145], ["C", 0.5004, 0.3316, 0.0135], ["C", 0.6662, 0.664, 0.014], ["C", 0.8336, 0.9973, 0.0133], ["C", 0.6676, 0.1655, 0.0127], ["C", 0.8339, 0.4971, 0.0128], ["C", 0.0018, 0.8306, 0.0138], ["C", 0.9996, 0.3302, 0.0143], ["Si", 0.1662, 0.6661, 0.0552], ["Si", 0.3335, 0.0006, 0.0543], ["Si", 0.1675, 0.1665, 0.0547], ["Si", 0.3331, 0.4994, 0.0555], ["Si", 0.5005, 0.8338, 0.0554], ["Si", 0.5, 0.3327, 0.0546], ["Si", 0.6665, 0.666, 0.0551], ["Si", 0.8332, 0.9996, 0.0547], ["Si", 0.667, 0.1667, 0.0543], ["Si", 0.8332, 0.499, 0.0544], ["Si", 0.0003, 0.8328, 0.0549], ["Si", 0.9995, 0.3326, 0.0551], ["C", 0.1667, 0.5, 0.0686], ["C", 0.3333, 0.8333, 0.0686], ["C", 0.1667, 1.0, 0.0686], ["C", 0.3333, 0.3333, 0.0686], ["C", 0.5, 0.6667, 0.0686], ["C", 0.5, 0.1667, 0.0686], ["C", 0.6667, 0.5, 0.0686], ["C", 0.8333, 0.8333, 0.0686], ["C", 0.6667, 1.0, 0.0686], ["C", 0.8333, 0.3333, 0.0686], ["C", 0.0, 0.6667, 0.0686], ["C", 0.0, 0.1667, 0.0686], ["Si", 0.1667, 0.5, 0.1099], ["Si", 0.3333, 0.8333, 0.1099], ["Si", 0.1667, 1.0, 0.1099], ["Si", 0.3333, 0.3333, 0.1099], ["Si", 0.5, 0.6667, 0.1099], ["Si", 0.5, 0.1667, 0.1099], ["Si", 0.6667, 0.5, 0.1099], ["Si", 0.8333, 0.8333, 0.1099], ["Si", 0.6667, 1.0, 0.1099], ["Si", 0.8333, 0.3333, 0.1099], ["Si", 0.0, 0.6667, 0.1099], ["Si", 0.0, 0.1667, 0.1099], ["C", 0.1667, 0.6667, 0.1237], ["C", 0.3333, 0.0, 0.1237], ["C", 0.1667, 0.1667, 0.1237], ["C", 0.3333, 0.5, 0.1237], ["C", 0.5, 0.8333, 0.1237], ["C", 0.5, 0.3333, 0.1237], ["C", 0.6667, 0.6667, 0.1237], ["C", 0.8333, 0.0, 0.1237], ["C", 0.6667, 0.1667, 0.1237], ["C", 0.8333, 0.5, 0.1237], ["C", 0.0, 0.8333, 0.1237], ["C", 0.0, 0.3333, 0.1237], ["Si", 0.1667, 0.6667, 0.1649], ["Si", 0.3333, 0.0, 0.1649], ["Si", 0.1667, 0.1667, 0.1649], ["Si", 0.3333, 0.5, 0.1649], ["Si", 0.5, 0.8333, 0.1649], ["Si", 0.5, 0.3333, 0.1649], ["Si", 0.6667, 0.6667, 0.1649], ["Si", 0.8333, 0.0, 0.1649], ["Si", 0.6667, 0.1667, 0.1649], ["Si", 0.8333, 0.5, 0.1649], ["Si", 0.0, 0.8333, 0.1649], ["Si", 0.0, 0.3333, 0.1649], ["C", 1.0, 0.5, 0.1785], ["C", 0.1667, 0.8333, 0.1785], ["C", 0.0, 0.0, 0.1785], ["C", 0.1667, 0.3333, 0.1785], ["C", 0.3333, 0.6667, 0.1785], ["C", 0.3333, 0.1667, 0.1785], ["C", 0.5, 0.5, 0.1785], ["C", 0.6667, 0.8333, 0.1785], ["C", 0.5, 1.0, 0.1785], ["C", 0.6667, 0.3333, 0.1785], ["C", 0.8333, 0.6667, 0.1785], ["C", 0.8333, 0.1667, 0.1785], ["Si", 1.0, 0.5, 0.2198], ["Si", 0.1667, 0.8333, 0.2198], ["Si", 0.0, 0.0, 0.2198], ["Si", 0.1667, 0.3333, 0.2198], ["Si", 0.3333, 0.6667, 0.2198], ["Si", 0.3333, 0.1667, 0.2198], ["Si", 0.5, 0.5, 0.2198], ["Si", 0.6667, 0.8333, 0.2198], ["Si", 0.5, 1.0, 0.2198], ["Si", 0.6667, 0.3333, 0.2198], ["Si", 0.8333, 0.6667, 0.2198], ["Si", 0.8333, 0.1667, 0.2198], ["C", 0.1667, 0.6667, 0.2336], ["C", 0.3333, 0.0, 0.2336], ["C", 0.1667, 0.1667, 0.2336], ["C", 0.3333, 0.5, 0.2336], ["C", 0.5, 0.8333, 0.2336], ["C", 0.5, 0.3333, 0.2336], ["C", 0.6667, 0.6667, 0.2336], ["C", 0.8333, 0.0, 0.2336], ["C", 0.6667, 0.1667, 0.2336], ["C", 0.8333, 0.5, 0.2336], ["C", 0.0, 0.8333, 0.2336], ["C", 0.0, 0.3333, 0.2336], ["H", 0.1667, 0.6667, 0.257], ["H", 0.3333, 0.0, 0.257], ["H", 0.1667, 0.1667, 0.257], ["H", 0.3333, 0.5, 0.257], ["H", 0.5, 0.8333, 0.257], ["H", 0.5, 0.3333, 0.257], ["H", 0.6667, 0.6667, 0.257], ["H", 0.8333, 0.0, 0.257], ["H", 0.6667, 0.1667, 0.257], ["H", 0.8333, 0.5, 0.257], ["H", 0.0, 0.8333, 0.257], ["H", 0.0, 0.3333, 0.257], ["Ga", 0.7186, 0.9087, 0.8335], ["Ga", 0.7125, 0.2177, 0.7244], ["B", 0.1377, 0.7672, 0.9374], ["O", 0.7552, 0.7856, 0.8591], ["O", 0.5072, 0.3368, 0.6767], ["O", 0.5131, 0.4997, 0.634], ["O", 0.0203, 0.8453, 0.6776], ["O", 0.0665, 0.9492, 0.8746], ["O", 0.8803, 0.7597, 0.8043], ["O", 0.4984, 0.9861, 0.9639], ["O", 0.8424, 0.1652, 0.9636], ["O", 0.832, 0.6572, 0.6334], ["O", 0.8481, 0.4935, 0.807], ["Ga", 0.176, 0.5279, 0.9454], ["Ga", 0.1912, 0.5103, 0.6604], ["B", 0.3339, 0.8777, 0.8475], ["Ga", 0.3514, 0.6189, 0.8893], ["O", 0.9784, 0.6571, 0.8548], ["O", 0.1681, 0.6833, 0.679], ["O", 0.3095, 0.8421, 0.7384], ["Ga", 0.0522, 0.5891, 0.8246], ["O", 0.7298, 0.4709, 0.7494], ["Ga", 0.2606, 0.8154, 0.7832], ["O", 0.7054, 0.9919, 0.8704], ["Ga", 0.9625, 0.1235, 0.9445], ["O", 0.4924, 0.4988, 0.9646], ["O", 0.8115, 0.5567, 0.6832], ["O", 0.548, 0.2284, 0.8075], ["Ga", 0.6011, 0.088, 0.8762], ["O", 0.5374, 0.1131, 0.9097], ["O", 0.0656, 0.8161, 0.919], ["O", 0.3381, 0.4969, 0.6812], ["O", 0.9626, 0.9639, 0.7723], ["O", 0.6742, 0.3345, 0.6335], ["Ga", 0.414, 0.5901, 0.7165], ["Ga", 0.6929, 0.3686, 0.8296], ["Ga", 0.7619, 0.6017, 0.719], ["O", 0.1908, 0.3578, 0.6352], ["O", 0.9242, 0.9883, 0.8219], ["O", 0.6731, 0.6559, 0.9103], ["O", 0.7446, 0.0835, 0.8135], ["Ga", 0.5503, 0.4388, 0.7616], ["O", 0.0133, 0.4927, 0.9648], ["O", 0.0057, 0.9991, 0.9649], ["O", 0.5457, 0.5289, 0.7273], ["O", 0.6492, 0.8337, 0.6331], ["Ga", 0.8763, 0.2234, 0.8392], ["O", 0.8937, 0.3593, 0.7415], ["O", 0.4955, 0.8274, 0.6739], ["O", 0.7389, 0.261, 0.8565], ["O", 0.169, 0.8223, 0.9647], ["Ga", 0.3465, 0.8444, 0.6558], ["Ga", 0.0555, 0.3744, 0.723], ["O", 0.1688, 0.8223, 0.6333], ["O", 0.8606, 0.963, 0.9173], ["O", 0.522, 0.1236, 0.7384], ["O", 0.3777, 0.2636, 0.7658], ["O", 0.4634, 0.3429, 0.9135], ["O", 0.5609, 0.7645, 0.8156], ["O", 0.5521, 0.4753, 0.8016], ["O", 0.0159, 0.3982, 0.8236], ["O", 0.2047, 0.9494, 0.7762], ["Ga", 0.4915, 0.8314, 0.9463], ["O", 0.3457, 0.182, 0.6344], ["O", 0.2108, 0.5682, 0.8622], ["O", 0.9912, 0.0034, 0.6331], ["O", 0.4543, 0.5492, 0.8664], ["O", 0.6753, 0.4937, 0.8553], ["Ga", 0.1988, 0.0064, 0.6844], ["Ga", 0.1715, 0.4032, 0.843], ["Ga", 0.5151, 0.1739, 0.6605], ["Ga", 0.0871, 0.08, 0.8464], ["O", 0.178, 0.0114, 0.7242], ["O", 0.1792, 0.6814, 0.9236], ["Ga", 0.9047, 0.9226, 0.6664], ["O", 0.1884, 0.176, 0.6811], ["Ga", 0.0407, 0.9764, 0.914], ["O", 0.129, 0.1744, 0.9203], ["O", 0.645, 0.8105, 0.9642], ["O", 0.2215, 0.5522, 0.7293], ["O", 0.8356, 0.792, 0.7288], ["O", 0.3475, 0.186, 0.9614], ["O", 0.036, 0.218, 0.8573], ["O", 0.1704, 0.3413, 0.9652], ["O", 0.311, 0.6652, 0.6334], ["O", 0.2469, 0.7949, 0.8251], ["O", 0.3027, 0.4178, 0.816], ["Ga", 0.0291, 0.8737, 0.7481], ["O", 0.7138, 0.8255, 0.6801], ["Ga", 0.5161, 0.222, 0.9368], ["Ga", 0.8571, 0.3125, 0.659], ["O", 0.5387, 0.7735, 0.731], ["Ga", 0.3432, 0.3395, 0.6597], ["B", 0.9236, 0.9021, 0.7985], ["O", 0.9437, 0.0514, 0.6973], ["Ga", 0.999, 0.6807, 0.6579], ["O", 0.6973, 0.2284, 0.6838], ["B", 0.609, 0.8283, 0.6616], ["Ga", 0.7426, 0.8946, 0.7206], ["Ga", 0.7047, 0.8413, 0.8943], ["Ga", 0.5644, 0.0651, 0.8078], ["O", 0.2666, 0.1466, 0.8332], ["O", 0.3425, 0.6704, 0.9665], ["O", 0.658, 0.327, 0.963], ["O", 0.2924, 0.8566, 0.8756], ["Ga", 0.6637, 0.4874, 0.655], ["O", 0.8264, 0.668, 0.9649], ["O", 0.8346, 0.172, 0.6341], ["Ga", 0.664, 0.6491, 0.9495], ["O", 0.9998, 0.6789, 0.7366], ["Ga", 0.1677, 0.6905, 0.7199], ["Ga", 0.8246, 0.6791, 0.8409], ["Ga", 0.4835, 0.5789, 0.8245], ["B", 0.0844, 0.1608, 0.7023], ["Ga", 0.5657, 0.4921, 0.8873], ["O", 0.9879, 0.5012, 0.6354], ["O", 0.4745, 0.9911, 0.8437], ["Ga", 0.374, 0.2788, 0.8067], ["O", 0.0208, 0.3836, 0.6826], ["O", 0.1026, 0.6245, 0.7845], ["Ga", 0.9121, 0.5204, 0.7671], ["O", 0.4664, 0.9207, 0.7823], ["O", 0.7121, 0.0434, 0.7324], ["O", 0.3649, 0.0048, 0.679], ["O", 0.4948, 0.0137, 0.6331], ["O", 0.2774, 0.4806, 0.9187], ["Ga", 0.3048, 0.3287, 0.9369], ["Ga", 0.1044, 0.7944, 0.8799], ["Ga", 0.3363, 0.0861, 0.7496], ["O", 0.1207, 0.2505, 0.7252], ["O", 0.5048, 0.7856, 0.9081], ["Ga", 0.5097, 0.9281, 0.7423]]}, "definitions": "The barrier for holes is the channel's valence edge less the insulator's, and that for electrons is the insulator's conduction edge less the channel's. By our own rule, the glass's valence edge passes over one filled level for every 20 anions, which in oxides usually puts it 0.2 to 0.7 eV under the highest, and with nitrogen can put it further. Its conduction edge passes over up to as many empty levels that are spread over fewer than ten atoms.", "run_times": ["r²SCAN and HSE06 on the channel's crystal (8 atoms): 8 s on 16 vCPUs (Intel Xeon).", "melt, quench and vibrations of the glass with PET-MAD, 6 runs (125 atoms): 2,130 to 3,550 s each on 4 vCPUs (AMD EPYC).", "r²SCAN relaxation of the glass in the DFT code, 6 runs (125 atoms): 171 to 814 s each on 16 vCPUs (AMD EPYC, Intel Xeon).", "levels of the glass in the DFT code, once with HSE06 and twice with dielectric-dependent PBE0, 6 runs (125 atoms): 427 to 790 s each on 16 vCPUs (AMD EPYC, Intel Xeon).", "melt and quench of the insulator on the channel with PET-MAD, 10 runs (300 atoms): 989 to 1,889 s each on 16 vCPUs (AMD EPYC).", "r²SCAN relaxation of the stack in the DFT code, 10 runs (396 atoms): 195 to 596 s each on 16 vCPUs (AMD EPYC, Intel Xeon)."]}